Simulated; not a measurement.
{"formula": "Hf4Ru5In", "space_group": "P4/mmm", "property": "Bader charges", "method": {"name": "r²SCAN, with Bader's analysis of the density", "program": "our DFT code", "known_error": "In our tests on over 100 crystals, our DFT code's and VASP's mean charges of an element differed by 0.01 e in the median, and by about 0.3 e at most, in perchlorates, where our DFT code's match a calculation with all the electrons."}, "notes": ["Sites are numbered by element in the order of the structure's list, and are given only where an element's atoms differ by 0.05 e or more.", "A Bader charge is not an oxidation state: in a salt it's usually smaller, and in an alloy it also counts how the atoms share the space.", "Our own script averages the atoms' charges, and gives any maximum of the density on a bond between two like atoms of a non-metal or metalloid to those atoms.", "Electrons between the atoms, as in an electride, count as an atom's unless the density has a maximum there.", "The values leave out spin–orbit coupling."], "values": {"mean_charges_e": {"Hf": 1.59, "Ru": -1.37, "In": 0.46}, "charges_of_unlike_sites_e": {"Ru1": -1.54, "Ru2": -1.52, "Ru3": -1.13}, "mean_basin_volumes_Å3": {"Hf": 12.7, "Ru": 20.3, "In": 15.7}}, "structure": {"cell": {"a": 3.234, "c": 16.04}, "sites": [["Hf", "2g", 0, 0, 0.1014], ["Hf", "2g", 0, 0, 0.3043], ["Ru", "1c", 0.5, 0.5, 0], ["Ru", "2h", 0.5, 0.5, 0.1991], ["Ru", "2h", 0.5, 0.5, 0.3971], ["In", "1b", 0, 0, 0.5]], "relaxed_in": "r²SCAN", "starting_structure": "a calculated one from the Open Quantum Materials Database"}, "ground_state": {"method": "r²SCAN", "program": "our DFT code", "energy_above_hull_meV_per_atom": 12, "magnetic_order": "none"}, "run_times": {"this_property": ["Our DFT code, r²SCAN single point with Bader charges (10 atoms, 512 k-points): 38 s on 4 vCPUs (AMD EPYC)."]}}